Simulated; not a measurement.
{"formula": "Y4AgAl3", "space_group": "P4/mmm", "property": "electric field gradients and quadrupole couplings", "method": {"name": "r²SCAN", "program": "dft", "known_error": "In our tests on 74 crystals, 83 quadrupole couplings of various elements lay typically 10% from the measured ones, and within 25% four times in five, though small ones can be far off."}, "notes": ["The gradients are for atoms at rest. Vzz is the tensor's principal value of largest size. A coupling is the size of eQVzz/h, for the isotope's tabulated quadrupole moment Q (Stone, IAEA, INDC(NDS)-0833, 2021). A site's number counts its element's sites in the structure's order."], "caution": "Some of these results are doubtful; see the notes after them.", "structure": {"cell": {"a": 3.586, "c": 14.666}, "sites": [["Y", "2g", 0, 0, 0.1267], ["Y", "2g", 0, 0, 0.376], ["Ag", "1c", 0.5, 0.5, 0], ["Al", "1d", 0.5, 0.5, 0.5], ["Al", "2h", 0.5, 0.5, 0.2507]], "relaxed_in": "r²SCAN", "starting_structure": "a guess, made by putting other elements into a known structure and scaling its cell"}, "values": {"sites": {"Y1": {"Vzz_1e21_V_per_m2": -0.92, "asymmetry": 0.0}, "Y2": {"Vzz_1e21_V_per_m2": -0.59, "asymmetry": 0.0}, "Ag": {"Vzz_1e21_V_per_m2": -1.58, "asymmetry": 0.0}, "Al1": {"Vzz_1e21_V_per_m2": -0.16, "asymmetry": 0.0, "Vzz_axis": "along c", "isotope": "27Al", "quadrupole_coupling_size_MHz": 0.578, "highest_NQR_line_MHz": 0.173}, "Al2": {"Vzz_1e21_V_per_m2": -0.62, "asymmetry": 0.0, "Vzz_axis": "along c", "isotope": "27Al", "quadrupole_coupling_size_MHz": 2.2, "highest_NQR_line_MHz": 0.659}}}, "ground_state": {"method": "r²SCAN", "program": "dft", "energy_above_hull_meV_per_atom": 32, "magnetic_order": "none"}, "notes_on_the_results": {"notes": ["At Al1, a coarser mesh of k-points changes the gradient by 11%.", "By Löwdin's projections, Al1's p orbital along the axis of Vzz holds 0.78 electrons, and the two across it 0.76 each on average; Al2's p orbital along the axis of Vzz holds 0.86 electrons, and the two across it 0.77 each on average. These counts move charge from anions to cations, so they compare only between sites with like neighbours, and to about 0.03 electron. In our tests an imbalance of under 0.2 electron followed the gradient poorly.", "At Y1, Y2 and Ag, a coarser mesh of k-points may change the gradient by up to a quarter, or by 0.04 × 10²¹ V/m² where it is small."]}, "run_times": {"this_property": ["r²SCAN single point with electric field gradients (8 atoms, 2,048 k-points): 9 s on 16 vCPUs (AMD EPYC).", "r²SCAN single point with electric field gradients (8 atoms, 972 k-points): 19 s on 4 vCPUs (AMD EPYC).", "r²SCAN single point (8 atoms, 484 k-points): 14 s on 4 vCPUs (AMD EPYC).", "Together these used 4.6 vCPU-minutes."]}}